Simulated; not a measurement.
{"capacitor": "A film of polar (Pca2₁) Hf₀.₅Zr₀.₅O₂ (001), 8 cation planes thick, at −2% strain, between W(110) electrodes", "model": "It's a periodic stack at 0 K, which starts as one domain with abrupt, coherent interfaces, though the search may move their outermost anions. One slab of the electrode joins the film's top to the next image's bottom, which shorts the capacitor. The cell's area is 76.1 Å², each plane has 6 of the film's cations, and the electrodes are strained onto it. The alloy is one ordered arrangement, with the same composition in every layer, so its gap can differ from a random alloy's. The strain is biaxial, and counted from the stress-free polar bulk. Below, the bulk is a crystal that is held at the film's lattice in the plane, and relaxed across it. Unless a change is named, the film starts stoichiometric, with each face ending in half of a plane of O, one for each outermost cation. Polarisation is counted from the cubic fluorite's, with every O kept between its two planes of cations.", "method": "Plane-wave PAW DFT in VASP 6.6.1 at 520 eV, with 2 irreducible k-points, Gaussian smearing of 0.15 eV and no spin. For each face the learned potential PET-MAD proposed structures, from a basin-hopping search of the registry and the outermost atoms' places, at one orientation of the electrode. Where it found several low ones, they were ranked by three DFT steps each, in a film of 6 cation planes whose middle was held as in the bulk. The whole stack's atoms and its third cell vector were then relaxed in r²SCAN+rVV10, with PET-MAD proposing the steps. Every other method is a single point on that structure. A barrier is the distance from the Fermi level to the film's band edge, extrapolated to its outermost cations along the straight line of the electrostatic potential at its middle's atoms, whose slope is the field. In a polar (001) fluorite that line is fitted with a tail from each face, which falls to 31% a plane, so its field is the one that the middle would have without the faces' distortions. r²SCAN+rVV10's edges are those of a crystal that repeats the film's middle, on a Γ-centred mesh and without spin–orbit coupling. Each other method's edges are those, moved by its difference from r²SCAN+rVV10 in the bulk. r²SCAN+rVV10, PBEsol, LDA and RPBE, whose gaps are too small, are each self-consistent in the whole stack, as is TASK, whose gap is wider. The values with HSE06's edges keep r²SCAN+rVV10's potential and Fermi level in the stack. The polarisation is the Berry phase of the crystal that repeats the middle, and the displacement field adds the electrons' response to the film's field, by PBEsol's optical permittivity. A layer's offset is null where it lacks a fifth or more of the bulk's anions. A contact is a pair within 1.2 times the sum of its covalent radii, and isn't a bond where anions lie between two metals.", "known_errors": "These ideal interfaces miss our marks against measured ones, which are rough, oxidised and full of defects. Our 52 barriers with HSE06's edges are a mean of 0.6 eV (28%) off, counting three that we couldn't calculate as wholly wrong, and their changes between electrodes 0.47 eV (94%), with 71% of signs right. In GaN the Fermi level always came out too near the valence band, by up to 1.2 eV. In our own tests, HSE06 in the whole stack differed from its edges alone by a mean of 0.15 eV, and by up to 0.7 (25%). An electrode twice as thick moved two stacks' barriers by up to 0.07 eV (3%), and Quantum ESPRESSO matched VASP's PBEsol barriers to a mean of 0.01 eV (under 1%). The barriers' changes on switching also miss our mark. Eight are a mean of 0.7 eV (130%) from measured ones, which is worse than guessing no change. SrRuO₃'s screening length on BaTiO₃ is 2.1 and 3.4 times two measured ones. An electrode twice as thick moved two stacks' changes by 0.05 eV (14 and 10%). Faces of nearly the same energy can have very different barriers, and the search can miss a lower one. Between HfO₂, Hf₀.₅Zr₀.₅O₂ and ZrO₂ on one electrode, beyond the usual shift between those films, 30% of the barriers differed by over 0.25 eV (14% of their mean), and the worst by 2.5 eV, which can reverse the change on switching. So such a difference may come from the face that was found, and not from the film or electrode.", "numerical_checks": "The relaxation took 6 DFT points, and left a largest force of 0.026 eV/Å. With the faces' tails fitted, r²SCAN+rVV10's voltage across the film, as the top's barrier less the bottom's, is 0.39 V, where a plain line gives 0.24. A single point with spin ended with no moment over 0.05 µB. A finer k-mesh moves PBEsol's barriers by up to 0.032 eV (0.8% of its gap), and the voltage across the film from 0.361 to 0.335 V (by 7%).", "the_film's_bulk": {"lattice": "held at the film's in the plane", "atoms_in_its_cell": 12, "that_cell's_r²SCAN+rVV10_edges_A": [5.14, 4.934, 5.127], "angles_deg": [90.0, 90.0, 90.0], "gaps_eV": {"r²SCAN+rVV10": 4.6, "PBEsol": 4.02, "LDA": 3.97, "RPBE": 4.14, "TASK": 5.31, "HSE06": 5.76}, "the_polar_phase's_r²SCAN+rVV10_polarisation_across_the_film_uC_per_cm2": 60.9, "its_PBEsol_optical_permittivity": 5.24}, "the_electrodes": {"crystal": "bcc W", "face": "W(110)", "r²SCAN+rVV10_bulk_a_b_c_A": [3.153, 3.153, 3.153], "principal_strains_to_fit_the_film_percent": [0.1, -1.7], "atomic_planes": 5, "atoms_in_its_first_plane": {"W": 11}}, "on_switching": {"about": "The downward state is the upward one inverted. Each polarity has its own lowest interfaces, so these include any change in their bonding or registry, which a real electrode may not follow. The effective screening length is ε₀ times the barrier's change over the displacement field's, and is negative where that bonding outweighs the imperfect screening.", "either_electrode": {"electron_barrier_with_the_polarisation_pointing_away_less_towards_it_eV": {"r²SCAN+rVV10": -0.39, "PBEsol": -0.36, "LDA": -0.36, "RPBE": -0.37, "TASK": -0.43, "the_methods_agree_in_sign": "yes", "PBEsol_on_a_finer_k-mesh": -0.34}, "r²SCAN+rVV10_effective_screening_length_A": -0.027}}, "polarised_upwards": {"outcome": "It stays polar, with 104% of the bulk's polarisation across its middle.", "between_the_outermost_cation_planes_A": 17.9, "barriers_at_the_bottom_and_top_eV": {"HSE06's edges on r²SCAN+rVV10's line-up": {"for_electrons": [2.04, 2.44], "for_holes": [3.73, 3.33]}, "r²SCAN+rVV10": {"for_electrons": [1.63, 2.02], "for_holes": [2.98, 2.59]}, "PBEsol": {"for_electrons": [1.36, 1.72], "for_holes": [2.67, 2.31]}, "LDA": {"for_electrons": [1.31, 1.67], "for_holes": [2.67, 2.31]}, "RPBE": {"for_electrons": [1.44, 1.81], "for_holes": [2.72, 2.34]}, "TASK": {"for_electrons": [1.96, 2.39], "for_holes": [3.36, 2.93]}, "PBEsol_on_a_finer_k-mesh": {"for_electrons": [1.35, 1.69], "for_holes": [2.68, 2.34]}}, "upward_field_in_the_film_MV_per_cm": {"r²SCAN+rVV10": 2.2, "PBEsol": 2.0, "LDA": 2.0, "RPBE": 2.1, "TASK": 2.4}, "r²SCAN+rVV10_in_the_middle": {"upward_polarisation_of_its_structure_at_no_field_uC_per_cm2": 63.6, "upward_displacement_field_uC_per_cm2": 64.6, "strain_across_the_film_percent": -0.1}, "r²SCAN+rVV10_cation_planes_from_the_bottom": {"height_A": [0.0, 2.55, 5.12, 7.68, 10.24, 12.8, 15.36, 17.9], "cations'_offset_above_their_layer's_anions_A": [null, 0.3, 0.31, 0.32, 0.32, 0.32, 0.32, null], "that_offset_in_the_bulk_A": [0.3, 0.3, 0.3, 0.3, 0.3, 0.3, 0.3, 0.3], "states_at_the_Fermi_level_per_eV_and_cation": [0.1, 0.006, 0.00031, 2e-05, 4.2e-05, 0.00049, 0.0068, 0.2], "cations'_mean_Bader_charge_e": [2.46, 2.66, 2.66, 2.66, 2.66, 2.66, 2.66, 2.27]}, "r²SCAN+rVV10_interfaces": {"bottom": {"outermost_cations_to_the_electrode's_first_plane_A": 2.84, "that_plane's_buckling_A": 0.25, "outermost_non-metals'_heights_beyond_those_cations_A": {"O": [1.15, 1.22, 1.24, 1.38, 1.39, 1.49]}, "contacts_from_the_film_to_the_electrode": [{"pair": "O–W", "per_nm2": 19.7, "shortest_and_mean_A": [2.06, 2.17]}, {"pair": "Zr–W", "per_nm2": 14.5, "shortest_and_mean_A": [2.95, 3.43]}, {"pair": "Hf–W", "per_nm2": 15.8, "shortest_and_mean_A": [2.97, 3.53]}], "Bader_charge_of_the_electrode's_nearer_half_e_per_nm2": 3.31, "outermost_non-metals'_mean_Bader_charges_e": {"O": -1.26}, "search": "PET-MAD relaxed 192 structures, and DFT tried 4. In J/m² over the chosen one they had 0.00, 0.05, 0.19, 0.16 in r²SCAN+rVV10, roughly, and 0.00, 0.04, 0.10, 0.16 on PET-MAD."}, "top": {"outermost_cations_to_the_electrode's_first_plane_A": 2.57, "that_plane's_buckling_A": 0.32, "outermost_non-metals'_heights_beyond_those_cations_A": {"O": [0.32, 0.36, 0.41, 0.45, 0.52, 0.9]}, "contacts_from_the_film_to_the_electrode": [{"pair": "O–W", "per_nm2": 9.2, "shortest_and_mean_A": [2.03, 2.1]}, {"pair": "Zr–W", "per_nm2": 15.8, "shortest_and_mean_A": [2.82, 3.25]}, {"pair": "Hf–W", "per_nm2": 17.1, "shortest_and_mean_A": [2.84, 3.34]}], "Bader_charge_of_the_electrode's_nearer_half_e_per_nm2": -0.11, "outermost_non-metals'_mean_Bader_charges_e": {"O": -1.26}, "search": "PET-MAD relaxed 192 structures, and DFT tried 4. In J/m² over the chosen one they had 0.00, 0.08, 0.18, 0.14 in r²SCAN+rVV10, roughly, and 0.00, 0.08, 0.17, 0.17 on PET-MAD."}}, "r²SCAN+rVV10_structure": {"formula": "O96Hf24Zr24W55", "cell_A": [[5.14, 0.0, 0.0], [0.004, 14.803, 0.0], [2.484, 2.217, 32.247]], "only_these_atoms_are_printed": "those from 0.7 Å inside the outermost cations' planes to 3.7 Å outside", "atoms_x_y_z_A": "W 3.31 2.98 -2.97; W 0.57 4.45 -2.96; W 2.07 11.10 -2.95; W 3.79 0.46 -2.90; W 4.82 9.82 -2.87; W 1.47 13.93 -2.78; W 2.41 8.31 -2.78; W 0.93 1.71 -2.77; W 0.01 6.96 -2.77; W 2.88 5.67 -2.76; W 4.29 12.40 -2.72; O 1.33 9.74 -1.49; O 3.27 13.92 -1.39; O 4.07 8.52 -1.38; O 0.65 3.26 -1.24; O 3.18 4.16 -1.22; O 0.55 13.06 -1.15; Hf 4.93 4.81 -0.05; Zr 2.37 12.40 -0.04; Zr 2.35 2.55 -0.03; Hf 4.96 14.73 -0.01; Zr 2.48 7.42 0.03; Hf 5.00 9.81 0.10; O 0.73 6.50 0.61; O 3.31 10.76 0.68; O 3.30 0.90 0.69; Hf 0.04 7.39 17.86; Zr 2.66 4.86 17.87; Hf 0.17 12.46 17.89; Zr 2.71 9.95 17.89; Hf 0.13 2.64 17.90; Zr 2.76 14.53 17.98; O 2.13 11.89 18.21; O 4.70 10.57 18.26; O 0.70 5.53 18.31; O 3.24 6.75 18.34; O 4.05 1.16 18.41; O 1.47 1.27 18.80; W 2.09 12.07 20.32; W 0.73 5.30 20.33; W 4.83 10.62 20.33; W 3.12 6.71 20.37; W 4.00 1.28 20.46; W 1.31 2.62 20.49; W 3.60 3.97 20.51; W 1.52 14.72 20.51; W 4.37 13.37 20.51; W 2.54 9.36 20.64; W 0.27 8.01 20.65"}}, "run_times": ["r²SCAN+rVV10 relaxation of the film's bulk crystal in VASP, 2 runs (12 atoms): 683 to 974 s each on 32 vCPUs (AMD EPYC).", "r²SCAN+rVV10, PBEsol, LDA, RPBE, TASK band edges of the film's bulk crystal in VASP (12 atoms): 153 s on 32 vCPUs (AMD EPYC).", "HSE06 band edges of the film's bulk crystal in VASP (12 atoms): 2,646 s on 32 vCPUs (AMD EPYC).", "r²SCAN+rVV10 Berry phases and PBEsol optical permittivity of the film's bulk crystal in VASP (12 atoms): 1,337 s on 32 vCPUs (AMD EPYC).", "r²SCAN+rVV10 relaxation of an electrode's bulk crystal in VASP (2 atoms): 181 s on 16 vCPUs (AMD EPYC).", "search for an interface's structure with the learned potential PET-MAD, 2 runs (127 atoms): 748 to 1,008 s each on 32 vCPUs (AMD EPYC).", "first relaxation of a capacitor with the learned potential PET-MAD, 8 runs (163 to 199 atoms): 24 to 28 s each on 8 vCPUs (AMD EPYC).", "r²SCAN+rVV10 relaxation of a capacitor in VASP, with steps from PET-MAD, 8 runs (163 to 199 atoms): 1,765 to 5,096 s each on 32 vCPUs (AMD EPYC).", "r²SCAN+rVV10 single point of a capacitor in VASP, with Bader charges by critic2 (199 atoms): 1,356 s on 32 vCPUs (AMD EPYC).", "PBEsol, LDA, RPBE single points of a capacitor in VASP (199 atoms): 1,212 s on 32 vCPUs (AMD EPYC).", "PBEsol single point of a capacitor in VASP (199 atoms): 1,233 s on 32 vCPUs (AMD EPYC).", "r²SCAN+rVV10 single point of a capacitor with spin in VASP (199 atoms): 3,911 s on 32 vCPUs (AMD EPYC).", "TASK single point of a capacitor in VASP (199 atoms): 1,601 s on 32 vCPUs (AMD EPYC).", "r²SCAN+rVV10 band edges and Berry phase of a crystal that repeats the film's middle in VASP (12 atoms): 110 s on 32 vCPUs (AMD EPYC)."]}